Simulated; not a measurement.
{"formula": "CrVF5", "space_group": "C2/c", "property": "altermagnetism and spin splitting", "method": {"name": "r²SCAN+U (U = 1 eV on Cr and 1 eV on V)", "program": "dft", "known_error": "Its classing of a given order agreed with a second analysis for all 137 antiferromagnets in our tests, so it is as sure as the calculated order and structure."}, "notes": ["The remaining notes are on the crystal's structure and ground state.", "In our tests on five chlorides and bromides, the gap in r²SCAN with a U was up to 1.5 eV too narrow. We have tested no fluoride, whose gap may be several eV too narrow.", "r²SCAN+U can choose the wrong magnetic order, or give one to a crystal that really has none."], "caution": "The crystal's structure or ground state is in some doubt; see the notes after the results.", "values": {"is_altermagnet": false, "largest_spin_moment_within_a_sphere_μB": 3.1, "best_other_order_less_best_altermagnet_meV_per_magnetic_atom": -8.6}, "structure": {"cell": {"a": 8.603, "b": 6.305, "c": 7.544, "beta": 116.8}, "sites": [["Cr", "4e", 0, 0.4599, 0.25], ["V", "4a", 0, 0, 0], ["F", "4e", 0, 0.1135, 0.25], ["F", "8f", 0.0255, 0.2925, 0.9555], ["F", "8f", 0.2466, 0.0388, 0.6367]], "relaxed_in": "r²SCAN+U (U = 1 eV on Cr and 1 eV on V)", "starting_structure": "a calculated one from the Alexandria database"}, "ground_state": {"method": "r²SCAN+U", "program": "dft", "energy_above_hull_meV_per_atom": 68, "magnetic_order": "antiferromagnetic"}, "notes_on_the_results": {"notes": ["In the calculated order, spins are parallel out to 3.81 Å, and opposed in all of the Cr–V pairs at 3.85 Å and in none at 3.89 Å. The real crystal's pattern can be another.", "It isn't an altermagnet, since a translation takes one spin's atoms to the other's, which makes the two spins' bands the same at every k-point. Of the orders that were searched, the best altermagnet lies 8.6 meV per Cr or V atom higher. That compares the best order of each sort on the structure and k-points of the search's rougher runs, and so leaves out what each gains by relaxing.", "The remaining notes are on the crystal's structure and ground state.", "Another structure of this formula, one built by analogy in space group C2/c too but with its atoms arranged differently, lies 12 meV per atom below the crystal."]}}